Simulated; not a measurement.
{"material": "amorphous Ca₀.₉Zn₀.₁O₁ on Si", "family": "amorphous insulators on silicon, germanium and other cubic channels", "design": {"channel": "Si", "host": "Ca", "guest": "Zn", "share": 0.1, "nitrogen": 0}, "what": "one periodic stack of amorphous Ca₀.₉Zn₀.₁O₁ and Si(001), with two interfaces", "formula": "Ca57Zn6O79Si88", "method": "A stack is periodic, with two abrupt interfaces on Si(001), and has no native oxide, interlayer, hydrogen or fixed charge. The insulator has just enough extra anions to take the electrons of the faces' cut bonds. The insulator was melted and quenched between the faces by the learned potential PET-MAD, with every mass set to 25 u, under restraints that keep the channel whole, its back bonds free of anions, the anions apart and the film unpolarised. Then r²SCAN relaxed it for up to about eight steps at one k-point, with the channel's inner planes held, and lined up the two sides by the potentials at their atoms. The insulator's edges are medians over 6 cells of the glass alone, which PET-MAD quenched and r²SCAN relaxed. They are from PBE0 with 1/ε∞ of exact exchange, in one snapshot of PET-MAD's zero-point and 300 K vibrations. The channel's edges are HSE06's at r²SCAN's lattice, with the valence edge raised as spin–orbit coupling raises r²SCAN's. The code is our DFT code, but for the channel's lattice and spin–orbit shift and the glass's ε∞, which are VASP's.", "check_against_measurements": {"summary": "This method failed its check, against internal photoemission from one group on 12 channels and photoemission from seven groups on silicon. Between channels, a change in the insulator's conduction edge over the channel's valence edge was 0.68 eV off (root mean square), where 0.5 was allowed and predicting no change gives 0.70. A change of insulator was 0.69 eV off for electrons, against 0.64, and 0.87 for holes, against 0.92. Without silica, both were about twice as far off as predicting no change. Against internal photoemission, the conduction edges of insulators other than silica lay 0.5 eV too low on silicon, on average, and 0.5 eV too high on germanium. Barriers for holes were 0.7 eV too high on average, and Al₂O₃'s and HfO₂'s on silicon 0.9 to 2.3 eV too high. Nine of the alloy channels weren't compared, SiGe among them. The channel's gap, which the barrier for electrons subtracts, is unchecked, as are the density, the permittivity and the bonds.", "properties": {}}, "caveats": ["The potential feels no long-range field, and it sets where the ions near the interface end up, and so the interface's dipole. Melting eight pairs again in r²SCAN moved their mean barriers by up to 0.7 eV, and the standard errors leave that out.", "A stack has a gap if r²SCAN gives it over 0.3 eV at its one k-point. The others are averaged in, and the mean is unsound if they are the majority.", "By our own rule, a cell is partly crystallised if its cations' strongest Bragg peak is over half a perfect crystal's. Glassy ones have 0.15 to 0.4 of it, and some lie between.", "The hybrid's gaps of these glasses can miss those of real films by about 2 eV either way. Silica's is 9.9 eV against a measured 8.9 (Afanas'ev and Stesmans, 2000)."], "this_stack": {"electron_barrier_ev": 0.866, "hole_barrier_ev": 2.814, "r2scan_gap_at_one_k_point_ev": 1.098}, "mean_of_all_stacks": {"electron_barrier_ev": 0.999, "hole_barrier_ev": 2.68, "percent_with_a_gap": 100.0}, "partly_crystallised": false, "strongest_bragg_peak_of_the_cations": 0.326, "mean_atom_of_the_channel_faces": {"bonds_to_insulator_anions": 2.125, "bonds_to_insulator_cations": 0.0, "bonds_along_the_face": 0.0, "share_with_under_four_bonds": 0.0}, "largest_force_left_ev_angstrom": 0.325, "quench_ps": 14.1, "structure_from_learned_potential": {"lattice_angstrom": [[10.88, 0.0, 0.0], [0.0, 10.88, 0.0], [0.0, 0.0, 34.368]], "sites_fractional": [["Si", 0.016, 0.0155, 0.3948], ["Si", 0.2303, 0.2297, 0.3915], ["Si", 0.0255, 0.4894, 0.4047], ["Si", 0.2834, 0.7935, 0.3968], ["Si", 0.4939, 0.0129, 0.396], ["Si", 0.7156, 0.234, 0.3925], ["Si", 0.5264, 0.5256, 0.3991], ["Si", 0.7483, 0.7294, 0.3983], ["Si", 0.125, 0.3762, 0.356], ["Si", 0.3732, 0.125, 0.3526], ["Si", 0.1256, 0.8739, 0.3563], ["Si", 0.3757, 0.6292, 0.361], ["Si", 0.621, 0.3837, 0.3544], ["Si", 0.873, 0.1282, 0.3575], ["Si", 0.6335, 0.8792, 0.3612], ["Si", 0.8863, 0.6131, 0.3604], ["Si", 0.9985, 0.2518, 0.317], ["Si", 0.2473, 0.9986, 0.3152], ["Si", 0.9995, 0.7454, 0.3182], ["Si", 0.2541, 0.503, 0.3186], ["Si", 0.4989, 0.2535, 0.3155], ["Si", 0.7518, 0.9989, 0.3179], ["Si", 0.5048, 0.7528, 0.3195], ["Si", 0.7555, 0.503, 0.317], ["Si", 0.125, 0.125, 0.277], ["Si", 0.375, 0.375, 0.277], ["Si", 0.125, 0.625, 0.277], ["Si", 0.375, 0.875, 0.277], ["Si", 0.625, 0.125, 0.277], ["Si", 0.875, 0.375, 0.277], ["Si", 0.625, 0.625, 0.277], ["Si", 0.875, 0.875, 0.277], ["Si", 0.0, 0.0, 0.2374], ["Si", 0.25, 0.25, 0.2374], ["Si", 0.0, 0.5, 0.2374], ["Si", 0.25, 0.75, 0.2374], ["Si", 0.5, 0.0, 0.2374], ["Si", 0.75, 0.25, 0.2374], ["Si", 0.5, 0.5, 0.2374], ["Si", 0.75, 0.75, 0.2374], ["Si", 0.125, 0.375, 0.1978], ["Si", 0.375, 0.125, 0.1978], ["Si", 0.125, 0.875, 0.1978], ["Si", 0.375, 0.625, 0.1978], ["Si", 0.625, 0.375, 0.1978], ["Si", 0.875, 0.125, 0.1978], ["Si", 0.625, 0.875, 0.1978], ["Si", 0.875, 0.625, 0.1978], ["Si", 0.0, 0.25, 0.1583], ["Si", 0.25, 0.0, 0.1583], ["Si", 0.0, 0.75, 0.1583], ["Si", 0.25, 0.5, 0.1583], ["Si", 0.5, 0.25, 0.1583], ["Si", 0.75, 0.0, 0.1583], ["Si", 0.5, 0.75, 0.1583], ["Si", 0.75, 0.5, 0.1583], ["Si", 0.125, 0.125, 0.1187], ["Si", 0.375, 0.375, 0.1187], ["Si", 0.125, 0.625, 0.1187], ["Si", 0.375, 0.875, 0.1187], ["Si", 0.625, 0.125, 0.1187], ["Si", 0.875, 0.375, 0.1187], ["Si", 0.625, 0.625, 0.1187], ["Si", 0.875, 0.875, 0.1187], ["Si", 0.9918, 0.0085, 0.0793], ["Si", 0.2452, 0.2551, 0.0783], ["Si", 0.0028, 0.4974, 0.0775], ["Si", 0.2501, 0.7486, 0.0781], ["Si", 0.5008, 0.9991, 0.078], ["Si", 0.7506, 0.2491, 0.0769], ["Si", 0.4996, 0.5, 0.0784], ["Si", 0.7467, 0.7516, 0.0794], ["Si", 0.1179, 0.3676, 0.035], ["Si", 0.3738, 0.1278, 0.0402], ["Si", 0.1156, 0.8785, 0.0428], ["Si", 0.3767, 0.6226, 0.0369], ["Si", 0.6214, 0.3733, 0.0371], ["Si", 0.8754, 0.1295, 0.0339], ["Si", 0.6263, 0.8742, 0.0372], ["Si", 0.869, 0.6241, 0.0402], ["Si", 0.0166, 0.2056, 0.9791], ["Si", 0.2302, 0.0136, 0.0049], ["Si", 0.9731, 0.7738, 0.0035], ["Si", 0.2724, 0.4745, 0.9968], ["Si", 0.475, 0.2654, 0.9974], ["Si", 0.7643, 0.9762, 0.994], ["Si", 0.5247, 0.728, 0.9972], ["Si", 0.7311, 0.516, 0.998], ["Ca", 0.0356, 0.3019, 0.8792], ["Ca", 0.2609, 0.7662, 0.552], ["O", 0.7561, 0.4362, 0.7037], ["O", 0.1373, 0.1139, 0.984], ["Ca", 0.0397, 0.7596, 0.4554], ["O", 0.8636, 0.8625, 0.984], ["Ca", 0.8024, 0.4459, 0.8686], ["O", 0.445, 0.6944, 0.5134], ["O", 0.2178, 0.1375, 0.6952], ["Ca", 0.4915, 0.2553, 0.4435], ["O", 0.7928, 0.4582, 0.9587], ["Ca", 0.4292, 0.0084, 0.5689], ["O", 0.6094, 0.1251, 0.5903], ["O", 0.1177, 0.6805, 0.5106], ["O", 0.8151, 0.7542, 0.4401], ["O", 0.7315, 0.286, 0.4368], ["Ca", 0.7631, 0.4881, 0.4522], ["O", 0.1951, 0.1495, 0.7941], ["O", 0.9764, 0.4044, 0.8253], ["Ca", 0.6848, 0.4552, 0.639], ["O", 0.0622, 0.3636, 0.7321], ["Ca", 0.6911, 0.6371, 0.8097], ["O", 0.0387, 0.7107, 0.9663], ["O", 0.9414, 0.7079, 0.6852], ["Zn", 0.7635, 0.1527, 0.7355], ["Ca", 0.4431, 0.8739, 0.4796], ["Ca", 0.9382, 0.6152, 0.54], ["Ca", 0.8817, 0.9219, 0.6955], ["O", 0.8723, 0.6234, 0.7758], ["Ca", 0.4781, 0.2776, 0.6103], ["O", 0.2999, 0.9673, 0.5179], ["O", 0.6963, 0.0147, 0.9535], ["Ca", 0.6804, 0.2189, 0.8185], ["Ca", 0.0383, 0.7447, 0.7482], ["O", 0.597, 0.9402, 0.5194], ["Ca", 0.2504, 0.3377, 0.6961], ["O", 0.7449, 0.4956, 0.5148], ["Ca", 0.7364, 0.2399, 0.9477], ["O", 0.0989, 0.1734, 0.4922], ["Ca", 0.1362, 0.3691, 0.4872], ["O", 0.7027, 0.8414, 0.7139], ["Ca", 0.0178, 0.5025, 0.9564], ["O", 0.962, 0.403, 0.4386], ["O", 0.472, 0.8216, 0.5981], ["O", 0.4738, 0.2328, 0.8321], ["O", 0.6709, 0.6595, 0.641], ["Zn", 0.2611, 0.1545, 0.8471], ["Ca", 0.6245, 0.7675, 0.5532], ["O", 0.381, 0.9376, 0.7782], ["O", 0.6852, 0.4276, 0.8108], ["Ca", 0.1476, 0.0356, 0.9186], ["Ca", 0.8708, 0.4024, 0.771], ["Ca", 0.9214, 0.1881, 0.4599], ["O", 0.1867, 0.9271, 0.5972], ["Ca", 0.2489, 0.5318, 0.8807], ["Ca", 0.4073, 0.1489, 0.7752], ["O", 0.2635, 0.6263, 0.6101], ["Ca", 0.2544, 0.9393, 0.7259], ["Ca", 0.8778, 0.7162, 0.9164], ["Ca", 0.4677, 0.0012, 0.9387], ["O", 0.4043, 0.8799, 0.3969], ["Ca", 0.3037, 0.8192, 0.6397], ["O", 0.7701, 0.2417, 0.884], ["Ca", 0.2316, 0.4326, 0.5755], ["O", 0.1253, 0.1211, 0.4041], ["O", 0.1085, 0.3842, 0.6398], ["O", 0.6045, 0.1884, 0.7517], ["O", 0.3331, 0.0857, 0.8948], ["Ca", 0.3285, 0.5819, 0.7531], ["O", 0.0262, 0.3993, 0.549], ["O", 0.9984, 0.1281, 0.5955], ["O", 0.1179, 0.5801, 0.4277], ["Zn", 0.1029, 0.8126, 0.8707], ["O", 0.4997, 0.468, 0.4422], ["O", 0.9792, 0.8789, 0.8999], ["Ca", 0.4187, 0.2835, 0.8956], ["O", 0.3665, 0.3743, 0.7536], ["O", 0.5228, 0.2097, 0.956], ["O", 0.4769, 0.4033, 0.6644], ["O", 0.8679, 0.143, 0.6901], ["O", 0.2584, 0.7514, 0.8852], ["O", 0.9714, 0.9759, 0.4387], ["O", 0.0454, 0.1037, 0.8672], ["Ca", 0.8154, 0.3302, 0.5453], ["Zn", 0.0052, 0.3119, 0.5986], ["Ca", 0.5185, 0.8373, 0.7428], ["O", 0.5322, 0.4557, 0.5836], ["O", 0.4511, 0.0488, 0.442], ["Ca", 0.1725, 0.1132, 0.6333], ["O", 0.2322, 0.5364, 0.9556], ["O", 0.87, 0.1674, 0.7802], ["O", 0.8298, 0.3339, 0.6146], ["O", 0.2331, 0.3302, 0.8636], ["O", 0.9651, 0.6821, 0.6001], ["O", 0.0899, 0.811, 0.8157], ["O", 0.0584, 0.309, 0.9476], ["Ca", 0.5592, 0.623, 0.9124], ["Ca", 0.5125, 0.4983, 0.5205], ["Ca", 0.8652, 0.0487, 0.8957], ["O", 0.8136, 0.9108, 0.6304], ["O", 0.0376, 0.9477, 0.7397], ["Ca", 0.085, 0.603, 0.6452], ["O", 0.303, 0.1968, 0.5881], ["Zn", 0.837, 0.7243, 0.6361], ["O", 0.7244, 0.6464, 0.876], ["Zn", 0.6763, 0.0805, 0.5422], ["Ca", 0.6066, 0.8631, 0.653], ["O", 0.2836, 0.2693, 0.4339], ["Ca", 0.7717, 0.6446, 0.7153], ["Ca", 0.2503, 0.7445, 0.9508], ["O", 0.3076, 0.4421, 0.5145], ["O", 0.6284, 0.6211, 0.9817], ["O", 0.8014, 0.1382, 0.5107], ["Ca", 0.0482, 0.1533, 0.7357], ["Ca", 0.8065, 0.1226, 0.6249], ["Ca", 0.2865, 0.6053, 0.4738], ["O", 0.3755, 0.371, 0.984], ["Ca", 0.7895, 0.9207, 0.485], ["Ca", 0.1697, 0.3611, 0.7957], ["Ca", 0.93, 0.3475, 0.6798], ["Ca", 0.1567, 0.0985, 0.549], ["Ca", 0.5624, 0.3701, 0.7243], ["O", 0.9947, 0.5559, 0.8929], ["O", 0.6414, 0.6225, 0.4097], ["O", 0.2452, 0.7997, 0.443], ["Ca", 0.2336, 0.0569, 0.4611], ["O", 0.4264, 0.8815, 0.6855], ["O", 0.2259, 0.7279, 0.7244], ["O", 0.9235, 0.1265, 0.9513], ["O", 0.2849, 0.9441, 0.9668], ["O", 0.4741, 0.7747, 0.9548], ["Ca", 0.02, 0.6026, 0.8263], ["O", 0.2328, 0.5669, 0.8119], ["O", 0.8404, 0.8093, 0.5341], ["O", 0.5059, 0.6515, 0.7789], ["Ca", 0.3024, 0.7834, 0.8163], ["Ca", 0.4677, 0.4372, 0.8181], ["Ca", 0.963, 0.8871, 0.5841], ["O", 0.4524, 0.489, 0.8821], ["Ca", 0.0322, 0.0192, 0.8073], ["Ca", 0.4633, 0.5935, 0.6247], ["O", 0.6038, 0.1356, 0.3981]]}, "structure_after_r2scan": {"lattice_angstrom": [[10.88, 0.0, 0.0], [0.0, 10.88, 0.0], [0.0, 0.0, 34.368]], "sites_fractional": [["Si", 0.014, 0.0153, 0.3952], ["Si", 0.2287, 0.2279, 0.3925], ["Si", 0.0242, 0.4876, 0.4054], ["Si", 0.2827, 0.7923, 0.3973], ["Si", 0.4925, 0.0094, 0.3971], ["Si", 0.7141, 0.2309, 0.3932], ["Si", 0.5253, 0.523, 0.3995], ["Si", 0.7463, 0.7277, 0.3983], ["Si", 0.1253, 0.3759, 0.3567], ["Si", 0.3724, 0.1231, 0.3537], ["Si", 0.1252, 0.8741, 0.3568], ["Si", 0.375, 0.628, 0.3614], ["Si", 0.6204, 0.381, 0.3549], ["Si", 0.8717, 0.1276, 0.3577], ["Si", 0.6327, 0.8778, 0.3615], ["Si", 0.8852, 0.6121, 0.3612], ["Si", 0.9986, 0.2517, 0.3173], ["Si", 0.2468, 0.9989, 0.3154], ["Si", 0.9993, 0.7445, 0.3185], ["Si", 0.2537, 0.5025, 0.3185], ["Si", 0.4975, 0.2517, 0.3158], ["Si", 0.7508, 0.9977, 0.3178], ["Si", 0.5041, 0.752, 0.3195], ["Si", 0.7546, 0.5018, 0.3172], ["Si", 0.125, 0.125, 0.277], ["Si", 0.375, 0.375, 0.277], ["Si", 0.125, 0.625, 0.277], ["Si", 0.375, 0.875, 0.277], ["Si", 0.625, 0.125, 0.277], ["Si", 0.875, 0.375, 0.277], ["Si", 0.625, 0.625, 0.277], ["Si", 0.875, 0.875, 0.277], ["Si", 0.0, 0.0, 0.2374], ["Si", 0.25, 0.25, 0.2374], ["Si", 0.0, 0.5, 0.2374], ["Si", 0.25, 0.75, 0.2374], ["Si", 0.5, 0.0, 0.2374], ["Si", 0.75, 0.25, 0.2374], ["Si", 0.5, 0.5, 0.2374], ["Si", 0.75, 0.75, 0.2374], ["Si", 0.125, 0.375, 0.1978], ["Si", 0.375, 0.125, 0.1978], ["Si", 0.125, 0.875, 0.1978], ["Si", 0.375, 0.625, 0.1978], ["Si", 0.625, 0.375, 0.1978], ["Si", 0.875, 0.125, 0.1978], ["Si", 0.625, 0.875, 0.1978], ["Si", 0.875, 0.625, 0.1978], ["Si", 0.0, 0.25, 0.1583], ["Si", 0.25, 0.0, 0.1583], ["Si", 0.0, 0.75, 0.1583], ["Si", 0.25, 0.5, 0.1583], ["Si", 0.5, 0.25, 0.1583], ["Si", 0.75, 0.0, 0.1583], ["Si", 0.5, 0.75, 0.1583], ["Si", 0.75, 0.5, 0.1583], ["Si", 0.125, 0.125, 0.1187], ["Si", 0.375, 0.375, 0.1187], ["Si", 0.125, 0.625, 0.1187], ["Si", 0.375, 0.875, 0.1187], ["Si", 0.625, 0.125, 0.1187], ["Si", 0.875, 0.375, 0.1187], ["Si", 0.625, 0.625, 0.1187], ["Si", 0.875, 0.875, 0.1187], ["Si", 0.9926, 0.0066, 0.079], ["Si", 0.2467, 0.2551, 0.0786], ["Si", 0.0052, 0.4967, 0.0782], ["Si", 0.2486, 0.7493, 0.0778], ["Si", 0.5027, 0.9982, 0.0786], ["Si", 0.7531, 0.2479, 0.0763], ["Si", 0.4987, 0.5002, 0.0785], ["Si", 0.748, 0.7508, 0.079], ["Si", 0.1182, 0.3673, 0.0362], ["Si", 0.3804, 0.1294, 0.0413], ["Si", 0.1161, 0.8798, 0.0413], ["Si", 0.3741, 0.623, 0.0369], ["Si", 0.6231, 0.3736, 0.038], ["Si", 0.8751, 0.1228, 0.0324], ["Si", 0.6261, 0.8754, 0.0373], ["Si", 0.8734, 0.6225, 0.0404], ["Si", 0.0122, 0.1764, 0.9799], ["Si", 0.2367, 0.0199, 0.006], ["Si", 0.9736, 0.7709, 0.0018], ["Si", 0.2704, 0.4711, 0.9988], ["Si", 0.4791, 0.2676, 0.9976], ["Si", 0.7652, 0.9709, 0.9936], ["Si", 0.5225, 0.7297, 0.9989], ["Si", 0.73, 0.5181, 0.9993], ["Ca", 0.0209, 0.2903, 0.8788], ["Ca", 0.2634, 0.7553, 0.5561], ["O", 0.756, 0.4271, 0.7064], ["O", 0.1602, 0.1341, 0.9842], ["Ca", 0.0363, 0.7587, 0.4561], ["O", 0.8563, 0.8509, 0.9833], ["Ca", 0.8056, 0.4451, 0.8678], ["O", 0.4426, 0.6916, 0.5158], ["O", 0.2173, 0.1357, 0.6978], ["Ca", 0.4875, 0.2522, 0.4433], ["O", 0.782, 0.467, 0.9577], ["Ca", 0.4178, 0.9924, 0.5758], ["O", 0.6024, 0.1098, 0.5937], ["O", 0.1168, 0.683, 0.5125], ["O", 0.8106, 0.7549, 0.4406], ["O", 0.7339, 0.2839, 0.4373], ["Ca", 0.7652, 0.4873, 0.4521], ["O", 0.1901, 0.1432, 0.7942], ["O", 0.9776, 0.4004, 0.8241], ["Ca", 0.6848, 0.4463, 0.6412], ["O", 0.0578, 0.3554, 0.7336], ["Ca", 0.6957, 0.6398, 0.8105], ["O", 0.0365, 0.7115, 0.9633], ["O", 0.936, 0.7005, 0.687], ["Zn", 0.7618, 0.1301, 0.738], ["Ca", 0.4414, 0.8729, 0.4821], ["Ca", 0.9405, 0.6111, 0.5415], ["Ca", 0.8868, 0.9134, 0.6959], ["O", 0.8773, 0.6231, 0.7755], ["Ca", 0.4788, 0.2726, 0.6091], ["O", 0.2994, 0.9632, 0.5209], ["O", 0.7039, 0.0181, 0.9527], ["Ca", 0.6917, 0.219, 0.8193], ["Ca", 0.0486, 0.727, 0.7434], ["O", 0.5984, 0.9317, 0.5208], ["Ca", 0.2444, 0.3368, 0.6977], ["O", 0.7465, 0.4985, 0.5149], ["Ca", 0.748, 0.2494, 0.9483], ["O", 0.0974, 0.1665, 0.4939], ["Ca", 0.1396, 0.3604, 0.486], ["O", 0.7073, 0.8424, 0.7161], ["Ca", 0.011, 0.493, 0.9582], ["O", 0.9631, 0.3989, 0.4394], ["O", 0.4754, 0.8032, 0.6026], ["O", 0.4926, 0.2433, 0.834], ["O", 0.6728, 0.6502, 0.6471], ["Zn", 0.2295, 0.141, 0.8506], ["Ca", 0.626, 0.7601, 0.5542], ["O", 0.3774, 0.9327, 0.7822], ["O", 0.6912, 0.4295, 0.8097], ["Ca", 0.1609, 0.0243, 0.9219], ["Ca", 0.8716, 0.4091, 0.7695], ["Ca", 0.917, 0.1853, 0.4621], ["O", 0.2034, 0.9197, 0.6029], ["Ca", 0.2397, 0.5238, 0.8829], ["Ca", 0.4081, 0.145, 0.7839], ["O", 0.2655, 0.6114, 0.6092], ["Ca", 0.2605, 0.9541, 0.7288], ["Ca", 0.8707, 0.7027, 0.9153], ["Ca", 0.4742, 0.0023, 0.9412], ["O", 0.4083, 0.8729, 0.3983], ["Ca", 0.3011, 0.7958, 0.6478], ["O", 0.7915, 0.2383, 0.8848], ["Ca", 0.2218, 0.4273, 0.5762], ["O", 0.1237, 0.1198, 0.4052], ["O", 0.1052, 0.372, 0.6417], ["O", 0.6017, 0.1685, 0.7542], ["O", 0.3383, 0.0802, 0.8944], ["Ca", 0.3364, 0.5861, 0.7505], ["O", 0.0207, 0.3926, 0.5505], ["O", 0.9997, 0.1144, 0.5978], ["O", 0.1141, 0.5796, 0.4294], ["Zn", 0.0923, 0.8118, 0.8698], ["O", 0.4976, 0.4658, 0.4427], ["O", 0.932, 0.8534, 0.8798], ["Ca", 0.4154, 0.2772, 0.8935], ["O", 0.3704, 0.3791, 0.7546], ["O", 0.53, 0.2154, 0.9559], ["O", 0.4852, 0.3922, 0.664], ["O", 0.8663, 0.1324, 0.692], ["O", 0.2416, 0.7539, 0.889], ["O", 0.969, 0.9757, 0.4393], ["O", 0.059, 0.0852, 0.8687], ["Ca", 0.8073, 0.3329, 0.5471], ["Zn", 0.0018, 0.3007, 0.5997], ["Ca", 0.5309, 0.8539, 0.7481], ["O", 0.5457, 0.4491, 0.5827], ["O", 0.4465, 0.0451, 0.4431], ["Ca", 0.1743, 0.1068, 0.6355], ["O", 0.2237, 0.5269, 0.957], ["O", 0.8692, 0.138, 0.7827], ["O", 0.8272, 0.3215, 0.6164], ["O", 0.2232, 0.3221, 0.865], ["O", 0.971, 0.676, 0.6025], ["O", 0.1057, 0.8005, 0.8132], ["O", 0.9905, 0.292, 0.9502], ["Ca", 0.5603, 0.6069, 0.9165], ["Ca", 0.5103, 0.4958, 0.5196], ["Ca", 0.8671, 0.0358, 0.8979], ["O", 0.8128, 0.9007, 0.6318], ["O", 0.0496, 0.9336, 0.7384], ["Ca", 0.0938, 0.5961, 0.6507], ["O", 0.3002, 0.1928, 0.5898], ["Zn", 0.8384, 0.7136, 0.6371], ["O", 0.7161, 0.6332, 0.8765], ["Zn", 0.6686, 0.0753, 0.5443], ["Ca", 0.6058, 0.8538, 0.6558], ["O", 0.2798, 0.2674, 0.4353], ["Ca", 0.7637, 0.6409, 0.7154], ["Ca", 0.2534, 0.7376, 0.9542], ["O", 0.3044, 0.4407, 0.5156], ["O", 0.6258, 0.6222, 0.985], ["O", 0.7943, 0.1395, 0.5137], ["Ca", 0.0462, 0.1461, 0.7389], ["Ca", 0.8042, 0.1114, 0.626], ["Ca", 0.2802, 0.6074, 0.4757], ["O", 0.3754, 0.3701, 0.9853], ["Ca", 0.7869, 0.9164, 0.4868], ["Ca", 0.1717, 0.359, 0.7963], ["Ca", 0.9273, 0.3354, 0.6807], ["Ca", 0.1573, 0.0944, 0.5505], ["Ca", 0.562, 0.35, 0.7242], ["O", 0.9918, 0.5401, 0.8934], ["O", 0.6398, 0.6206, 0.4101], ["O", 0.242, 0.8011, 0.4435], ["Ca", 0.2298, 0.0488, 0.4622], ["O", 0.4258, 0.8748, 0.6919], ["O", 0.2147, 0.6742, 0.7034], ["O", 0.9672, 0.0623, 0.9517], ["O", 0.2895, 0.9421, 0.9688], ["O", 0.4751, 0.7718, 0.9554], ["Ca", 0.0224, 0.6016, 0.8259], ["O", 0.2368, 0.5655, 0.8105], ["O", 0.8425, 0.8057, 0.5361], ["O", 0.5072, 0.6626, 0.7815], ["Ca", 0.3114, 0.7757, 0.8221], ["Ca", 0.4738, 0.444, 0.8185], ["Ca", 0.9638, 0.8794, 0.586], ["O", 0.443, 0.4886, 0.8829], ["Ca", 0.0259, 0.9953, 0.8074], ["Ca", 0.4656, 0.5842, 0.6232], ["O", 0.6031, 0.1316, 0.4002]]}, "definitions": "The barrier for holes is the channel's valence edge less the insulator's, and that for electrons is the insulator's conduction edge less the channel's. By our own rule, the glass's valence edge passes over one filled level for every 20 anions, which in oxides usually puts it 0.2 to 0.7 eV under the highest, and with nitrogen can put it further. Its conduction edge passes over up to as many empty levels that are spread over fewer than ten atoms.", "run_times": ["r²SCAN and HSE06 on the channel's crystal in our DFT code (8 atoms): 26 s on 16 vCPUs (Intel Xeon).", "melt, quench and vibrations of the glass with PET-MAD, 6 runs (114 atoms): 795 to 2,146 s each on 4 vCPUs (AMD EPYC, Intel Xeon).", "r²SCAN relaxation of the glass in our DFT code, 6 runs (114 atoms): 209 to 789 s each on 16 vCPUs (AMD EPYC, Intel Xeon).", "levels of the glass in our DFT code, once with HSE06 and twice with dielectric-dependent PBE0, 6 runs (114 atoms): 327 to 732 s each on 16 vCPUs (AMD EPYC, Intel Xeon).", "melt and quench of the insulator on the channel with PET-MAD, 10 runs (230 atoms): 686 to 2,112 s each on 16 vCPUs (AMD EPYC, Intel Xeon).", "r²SCAN relaxation of the stack in our DFT code, 10 runs (230 atoms): 147 to 583 s each on 16 vCPUs (AMD EPYC, Intel Xeon)."]}